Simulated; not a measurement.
{"material": "amorphous Zr₅₈Hf₃₀La₁₂ oxynitride with 27% N", "family": "amorphous high-κ oxides", "design": {"base": "Zr", "second": "Hf", "second_percent": 30, "third": "La", "third_percent": 12, "fourth": null, "fourth_percent": 0, "nitrogen": 27}, "nominal_atomic_percent": {"Hf": 11.07, "La": 4.43, "N": 17.03, "O": 46.06, "Zr": 21.41}, "method": "One cell of this glass, which learned potentials quenched from the melt and DFT then relaxed. One cell's values scatter about the glass's. Springs kept the hot anions from pairing. So fast a quench leaves more disorder than a real glass has, and the composition may really crystallise or unmix. VASP then calculated the cells in r²SCAN+rVV10 at one k-point, without spin. A cell counts as relaxed if no force is over 0.15 eV/Å. A learned potential proposes how the ions follow a strain or a field, and directions in which it slides are pinned. That can leave one cell's modulus a fifth too high. The moduli are Voigt's averages, an upper bound. Neighbours are counted within 1.32 times the cation's usual distance to its three nearest anions, and their means are over the cations. The mean bond length averages each kind of bond's median. The formation energy is from the elements' crystals and molecules, whose runs had their own cutoff and k-meshes, with no correction. The electrons' responses are plain r²SCAN's. The spectrum is of independent electrons on a finer mesh, with the empty bands raised by HSE06's shift. Tauc's line is fitted where α is 30,000 to 200,000 per cm, and no gap is given where it ends well below the cells' lowest transitions. The index is at 633 nm, from ε∞ in a finite field, with that spectrum's dispersion.", "check_against_measurements": {"summary": "Against measurements on dense films and bulk glasses of oxides and oxynitrides, this method's mean error, and its root-mean-square error in a change, were: density 1% low and 5% (45 cases); Young's modulus 18% low and 21% (29 cases); index 1% high and 3% (34 cases); dielectric constant κ 3% low and 37% (76 cases); Tauc gap 13% low and 23% (31 cases, and 1 with no value). Over amorphous materials of all sorts, they were 1% high and 2% for 50 bond lengths, and 1% high and 13% for 53 coordination numbers. No formation energy or thermal conductivity was compared.", "properties": {"density": {"bar": "met", "least_change_taken_as_resolved": "12%"}, "Young's modulus": {"bar": "missed, with an error in a change of 21% (23% among films), against a bar of 11% and 64% for predicting no change", "least_change_taken_as_resolved": "26%"}, "refractive index": {"bar": "missed, with an error in a change of 4.1% among films, against a bar of 3.5% and 19% for predicting no change", "least_change_taken_as_resolved": "7%"}, "dielectric constant κ": {"bar": "missed, with an error in a change of 37% (45% among films), against a bar of 15% and 90% for predicting no change", "least_change_taken_as_resolved": "57%"}, "Tauc gap": {"bar": "missed, with an error in a change of 23%, against a bar of 9% and 39% for predicting no change", "least_change_taken_as_resolved": "26%"}, "mean bond length": {"bar": "missed, with an error in a change of 2.7% among films, against a bar of 2% and 22% for predicting no change", "least_change_taken_as_resolved": "4%"}, "mean coordination number": {"bar": "missed, with an error in a change of 13% (15% among films), against a bar of 10% and 69% for predicting no change", "least_change_taken_as_resolved": "17%"}}}, "known_limit": "In the comparison with measurements, five of nine films with much La or Zr had a calculated κ of 1.6 to 1.8 times the measured one, though two of LaLuO₃ had a third too little. So a rise in κ that comes from adding either may not be real.", "atoms_in_the_cell": {"Hf": 11, "La": 5, "N": 17, "O": 46, "Zr": 21}, "density_g_per_cm3": 6.75, "youngs_modulus_gpa": 129.757, "mean_coordination": 6.135, "mean_bond_length_angstrom": 2.209, "formation_energy_ev_per_atom": -3.102, "static_dielectric_constant": 23.636, "refractive_index": 2.332, "tauc_gap_ev": 3.606, "bulk_modulus_gpa": 131.053, "shear_modulus_gpa": 48.599, "electronic_dielectric_constant": 5.156, "hse06_gap_between_levels_at_gamma_ev": 3.75, "failures": [], "structure_from_the_learned_potential": {"cubic_cell_side_angstrom": 11.106, "positions_angstrom": {"Hf": [[5.063, 8.541, 6.709], [1.136, 4.318, 10.715], [8.537, 2.524, 5.595], [4.252, 5.785, 4.56], [10.962, 9.041, 2.306], [8.213, 8.884, 4.548], [0.065, 7.263, 10.556], [0.324, 0.865, 3.923], [3.059, 2.594, 8.62], [8.163, 0.535, 2.505], [6.533, 4.169, 2.562]], "La": [[8.425, 9.563, 10.905], [5.657, 8.243, 2.227], [10.97, 9.827, 7.444], [5.464, 0.982, 0.227], [2.193, 6.777, 7.813]], "N": [[1.199, 8.642, 0.807], [9.495, 8.752, 5.978], [10.369, 3.228, 6.608], [4.346, 6.923, 0.662], [1.374, 2.578, 3.776], [3.756, 7.243, 5.934], [6.861, 7.863, 0.213], [4.043, 1.107, 9.502], [1.126, 2.558, 9.558], [1.159, 8.2, 6.103], [8.229, 4.957, 1.298], [8.543, 9.798, 8.491], [6.832, 7.918, 5.759], [8.567, 4.361, 9.584], [4.686, 3.813, 3.593], [7.157, 1.994, 9.729], [0.313, 7.521, 3.442]], "O": [[3.828, 8.768, 8.485], [0.386, 0.25, 1.799], [6.232, 7.797, 8.37], [7.054, 10.644, 4.125], [3.533, 1.035, 1.86], [3.08, 4.417, 9.468], [9.113, 7.235, 9.542], [6.007, 5.258, 9.824], [7.845, 4.101, 4.195], [10.371, 0.653, 9.197], [10.723, 5.042, 4.17], [5.79, 10.633, 7.023], [6.435, 2.049, 5.444], [1.682, 11.068, 10.766], [0.065, 5.437, 9.361], [3.926, 1.439, 4.835], [0.135, 0.597, 5.872], [5.374, 3.713, 0.903], [0.723, 8.305, 9.016], [9.227, 9.9, 2.914], [7.852, 4.036, 6.933], [1.982, 2.699, 6.9], [9.123, 0.877, 0.667], [4.019, 9.838, 0.065], [5.653, 5.058, 5.934], [7.31, 2.316, 1.919], [8.696, 6.988, 3.886], [4.896, 3.123, 7.717], [6.305, 10.244, 9.895], [3.379, 8.824, 2.471], [0.317, 5.712, 1.106], [8.464, 1.109, 6.936], [10.59, 3.138, 0.41], [1.394, 10.138, 3.604], [2.648, 4.079, 1.091], [4.237, 9.653, 5.056], [9.408, 1.508, 3.93], [8.999, 6.262, 6.686], [6.831, 10.499, 1.504], [2.017, 6.355, 10.615], [6.069, 6.139, 3.457], [0.478, 5.6, 6.678], [2.829, 6.558, 3.423], [9.768, 7.756, 1.056], [2.956, 4.529, 5.517], [1.776, 0.207, 7.944]], "Zr": [[5.445, 0.185, 5.153], [10.735, 7.055, 5.356], [7.276, 0.259, 8.304], [7.783, 6.088, 10.698], [2.425, 10.394, 1.49], [0.286, 1.73, 7.706], [5.287, 8.454, 10.124], [6.757, 3.676, 8.649], [4.647, 3.108, 5.672], [0.972, 3.918, 5.395], [8.149, 8.036, 7.644], [9.972, 5.912, 2.493], [3.121, 2.813, 2.699], [2.457, 8.432, 4.556], [9.817, 4.804, 7.875], [8.544, 3.013, 0.152], [4.28, 5.04, 11.016], [2.987, 10.563, 9.31], [2.385, 7.093, 1.477], [0.071, 1.185, 10.932], [7.4, 5.767, 5.322]]}}, "structure_relaxed_by_dft": {"cubic_cell_side_angstrom": 11.092, "positions_angstrom": {"Hf": [[5.092, 8.503, 6.725], [1.102, 4.335, 10.665], [8.504, 2.491, 5.566], [4.305, 5.778, 4.637], [10.967, 9.022, 2.339], [8.208, 8.88, 4.547], [0.038, 7.27, 10.533], [0.338, 0.883, 3.891], [3.048, 2.566, 8.615], [8.148, 0.522, 2.516], [6.495, 4.124, 2.593]], "La": [[8.392, 9.506, 10.964], [5.559, 8.187, 2.283], [10.998, 9.828, 7.404], [5.453, 0.97, 0.27], [2.168, 6.766, 7.825]], "N": [[1.138, 8.642, 0.779], [9.501, 8.738, 5.968], [10.357, 3.207, 6.541], [4.303, 6.961, 0.622], [1.406, 2.595, 3.741], [3.739, 7.235, 5.973], [6.824, 7.821, 0.264], [4.07, 1.089, 9.488], [1.105, 2.556, 9.538], [1.168, 8.204, 6.083], [8.183, 4.925, 1.288], [8.568, 9.773, 8.526], [6.846, 7.874, 5.751], [8.546, 4.366, 9.552], [4.675, 3.77, 3.648], [7.14, 2.004, 9.717], [0.538, 7.505, 3.418]], "O": [[3.835, 8.737, 8.487], [0.366, 0.258, 1.78], [6.256, 7.773, 8.39], [7.138, 10.684, 4.192], [3.485, 1.091, 1.816], [3.039, 4.398, 9.468], [9.104, 7.247, 9.573], [5.971, 5.224, 9.817], [7.879, 4.074, 4.168], [10.347, 0.675, 9.117], [10.742, 5.062, 4.107], [5.806, 10.571, 7.064], [6.383, 2.079, 5.441], [1.656, 11.055, 10.721], [0.063, 5.451, 9.313], [3.892, 1.331, 4.962], [0.167, 0.598, 5.843], [5.26, 3.698, 0.971], [0.722, 8.318, 8.997], [9.201, 9.852, 2.877], [7.887, 4.021, 6.899], [2.014, 2.728, 6.867], [9.086, 0.851, 0.645], [3.993, 9.85, 0.064], [5.687, 5.024, 5.989], [7.275, 2.287, 1.918], [8.78, 7.011, 3.871], [4.866, 3.134, 7.724], [6.324, 10.218, 9.937], [3.315, 8.869, 2.431], [0.264, 5.716, 1.05], [8.395, 1.063, 6.893], [10.549, 3.128, 0.382], [1.386, 10.146, 3.578], [2.583, 4.223, 1.108], [4.333, 9.577, 4.998], [9.413, 1.504, 3.908], [9.003, 6.258, 6.688], [6.767, 10.471, 1.584], [1.997, 6.376, 10.571], [6.113, 6.07, 3.483], [0.458, 5.599, 6.644], [3.089, 6.632, 3.358], [9.732, 7.705, 1.114], [2.924, 4.572, 5.491], [1.827, 0.257, 7.918]], "Zr": [[5.482, 0.17, 5.205], [10.752, 7.055, 5.298], [7.287, 0.247, 8.348], [7.747, 6.074, 10.674], [2.4, 10.44, 1.47], [0.307, 1.748, 7.655], [5.253, 8.44, 10.15], [6.74, 3.678, 8.599], [4.516, 3.055, 5.692], [0.958, 3.932, 5.344], [8.174, 8.027, 7.664], [9.878, 5.857, 2.427], [3.115, 2.899, 2.616], [2.492, 8.421, 4.534], [9.82, 4.783, 7.829], [8.511, 2.988, 0.135], [4.236, 5.063, 10.997], [2.996, 10.54, 9.291], [2.305, 7.084, 1.48], [0.032, 1.175, 10.878], [7.415, 5.717, 5.336]]}}, "run_times": ["melt and quench on the learned potential PET-MAD-S 1.6 (with VASP's single points, to correct its pressure), 6 runs (98 to 103 atoms): 6,703 to 8,999 s each on 4 vCPUs (AMD EPYC).", "r²SCAN+rVV10 relaxation in VASP, 6 runs (98 to 103 atoms): 586 to 2,304 s each on 16 vCPUs (AMD EPYC, Intel Xeon).", "r²SCAN response to a field in VASP, 4 runs (100 to 103 atoms): 1,865 to 3,655 s each on 16 vCPUs (AMD EPYC).", "r²SCAN+rVV10 force constants in VASP, 4 runs (100 to 103 atoms): 619 to 1,743 s each on 16 vCPUs (AMD EPYC).", "r²SCAN+rVV10 elastic constants in VASP, 6 runs (98 to 103 atoms): 956 to 1,695 s each on 16 vCPUs (AMD EPYC, Intel Xeon).", "HSE06 levels in VASP, 4 runs (100 to 103 atoms): 235 to 363 s each on 16 vCPUs (AMD EPYC, Intel Xeon).", "r²SCAN optical spectrum in VASP, 4 runs (100 to 103 atoms): 537 to 1,299 s each on 16 vCPUs (AMD EPYC)."]}